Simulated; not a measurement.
{"formula": "CrFe2Pt9", "space_group": "P4/mmm", "property": "orbital make-up of the electronic states", "method": {"name": "r²SCAN, with Löwdin's projections of the states", "program": "our DFT code", "known_error": "In our tests on 61 crystals, our DFT code and VASP agreed within 0.05 eV on a centre and 1 point on a share nine times in ten, but another choice of orbitals often changes a share by 10 to 60% of itself, and typically moves a centre by 0.1 eV, or by 0.3 for an early metal's d and 0.7 for a metal's p."}, "notes": ["Our DFT code projects the states on free atoms' orbitals, made orthogonal by Löwdin's method, and our own script averages over energy, so counts and shares are approximate.", "A shell's centre is the mean energy of the middle 80% of its filled states, over all its element's atoms, and its marks are the means around their 10% and 90% points. Its count includes its share of the bonds, so a formally empty shell has one too.", "Energies are from the Fermi level, and states are counted down to −12 eV, or −17 for Cr 3d. A shell may have gaps between its marks, so its centre is a mean and needn't be a level. Weight in a distant band can pull a mark far out, and the centre too.", "Densities of states are of both spins, and are converged to about 5%, except beside narrow peaks and in dips. Those at the Fermi level are averaged over about 0.1 eV, so beside a steep edge they take in its tail.", "The rest of the states lies in shells that aren't named, such as most elements' outer s, or in no orbital, as between the atoms. Most metals' empty p shells aren't projected on, so their neighbours' counts and shares take in part of that weight.", "These states are calculated without spin–orbit coupling, which would split Pt 5d.", "The remaining notes are on the crystal's structure and ground state.", "r²SCAN can give a metal moments that are too large, or that the real one lacks, and can choose the wrong order."], "structure": {"cell": {"a": 3.899, "c": 11.62}, "sites": [["Cr", "1a", 0, 0, 0], ["Fe", "2g", 0, 0, 0.3331], ["Pt", "1c", 0.5, 0.5, 0], ["Pt", "2e", 0, 0.5, 0.5], ["Pt", "2h", 0.5, 0.5, 0.3345], ["Pt", "4i", 0, 0.5, 0.1694]], "relaxed_in": "r²SCAN", "starting_structure": "a calculated one from the Alexandria database"}, "values": {"filled_shells": {"Cr 3d": {"electrons_per_atom": 4.9, "centre_eV": -1.97, "lower_mark_eV": -5.2, "upper_mark_eV": -0.3}, "Fe 3d": {"electrons_per_atom": 6.4, "centre_eV": -4.13, "lower_mark_eV": -6.2, "upper_mark_eV": -1.3}, "Pt 5d": {"electrons_per_atom": 9.0, "centre_eV": -3.67, "lower_mark_eV": -6.2, "upper_mark_eV": -1.1}}, "states_at_the_fermi_level_per_eV_per_atom": 0.94, "mean_states_per_eV_per_atom_in_ranges_from_the_fermi_level": {"−1.5 to 0 eV": 0.93, "−0.3 to 0 eV": 0.91, "0 to 0.3 eV": 0.86, "0 to 1.5 eV": 0.78}, "shares_at_the_fermi_level_percent": {"Pt 5d": 70, "Fe 3d": 11, "Cr 3d": 10, "the rest": 9}, "states_at_the_fermi_level_per_eV_per_atom_of_its_element": {"Cr 3d": 1.13, "Fe 3d": 0.6, "Pt 5d": 0.88}}, "ground_state": {"method": "r²SCAN", "program": "our DFT code", "energy_above_hull_meV_per_atom": 0, "magnetic_order": "antiferromagnetic"}, "notes_on_the_results": {"notes": ["Within 1.5 eV of the Fermi level the density of states, per eV and atom and averaged over about 0.1 eV, is highest (1.37) at +0.75 eV. It stays above half of that from +0.58 to +1.08 eV. Within 1.5 eV of the Fermi level it is lowest (0.47) at the upper end of that range."]}, "run_times": {"this_property": ["Our DFT code, r²SCAN single point with density of states (24 atoms, 147 k-points, 864-point k-mesh for the density of states, spin-polarised): 2.6 min on 16 vCPUs (AMD EPYC)."]}}